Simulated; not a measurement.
{"formula": "Pb2P2S6", "space_group": "P2_1/c", "property": "elastic stiffness", "method": {"name": "r²SCAN, from the stresses under strains of about 1% with the atoms relaxed, at 0 K", "program": "dft", "known_error": "In our tests of r²SCAN on semiconductors and insulators without moments, the bulk modulus was typically 6% from the measured one (167 crystals), and the shear modulus 4%, mostly too high (57)."}, "notes": ["The constants are the independent ones, in Voigt's notation, with x along a and y in the plane of a and b.", "The first three moduli are a polycrystal's, as Hill's means of Reuss's and Voigt's bounds, and they give the sound speeds and the Debye temperature. The hydrostatic bulk modulus is a single crystal's, in the limit of zero pressure. The minimum conductivity is Cahill's estimate of what vibrations alone would carry in the same solid fully disordered, at high temperature, and isn't the crystal's.", "An elastically stable crystal can still have unstable vibrations.", "The values leave out spin–orbit coupling.", "The remaining notes are on the crystal's structure and ground state.", "The gap in r²SCAN is typically 20 to 30% too narrow, by our tests.", "With spin–orbit coupling a gap in r²SCAN is usually too narrow, so it needn't be nearer the real one than the gap without."], "structure": {"cell": {"a": 6.721, "b": 7.549, "c": 11.405, "beta": 124.42}, "sites": [["Pb", "4e", 0.2159, 0.1212, 0.2509], ["P", "4e", 0.1287, 0.6084, 0.0657], ["S", "4e", 0.0888, 0.1997, 0.9402], ["S", "4e", 0.278, 0.6905, 0.9625], ["S", "4e", 0.3665, 0.5034, 0.2598]], "relaxed_in": "r²SCAN", "starting_structure": "a calculated one from the Materials Project"}, "values": {"bulk_modulus_GPa": 33.6, "shear_modulus_GPa": 15.7, "young_modulus_GPa": 40.7, "poisson_ratio": 0.3, "elastically_stable": true, "elastic_constants_GPa": {"C11": 46.3, "C12": 23.1, "C13": 26.9, "C22": 45.0, "C23": 29.7, "C33": 54.9, "C44": 22.4, "C55": 21.4, "C66": 16.5, "C15": -1.7, "C25": 0.3, "C35": 1.6, "C46": -0.9}, "density_g_per_cm3": 4.65, "hydrostatic_bulk_modulus_GPa": 33.3, "bulk_modulus_bounds_GPa": [33.3, 34.0], "shear_modulus_bounds_GPa": [14.8, 16.5], "universal_anisotropy_index": 0.58, "bulk_over_shear_modulus": 2.15, "young_moduli_along_x_y_z_GPa": [30.3, 26.7, 31.2], "linear_compressibilities_along_x_y_z_per_TPa": [12.3, 12.2, 5.57], "longitudinal_sound_speed_km_per_s": 3.42, "transverse_sound_speed_km_per_s": 1.83, "mean_sound_speed_km_per_s": 2.05, "debye_temperature_K": 212, "minimum_lattice_thermal_conductivity_W_per_m_K": 0.48}, "measured": ["Measured: density 4.79 g/cm³ (monoclinic, single crystal, X-ray).", "Measured: density 4.814 g/cm³ (monoclinic, X-ray density)."], "ground_state": {"method": "r²SCAN", "program": "dft", "energy_above_hull_meV_per_atom": 0, "magnetic_order": "none"}, "run_times": {"this_property": ["r²SCAN relaxation in a fixed cell for the elastic constants, 9 runs (20 atoms, 36 k-points): from 7 s (1 step) to 38 s (6 steps) on 16 vCPUs, summing to 3.4 min."]}}